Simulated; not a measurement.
{"fragment": "CHCHCHC", "formula": "C4H3", "face": "γ-TiAl(110)", "about": "Part of a network of reactions for the thermal atomic layer deposition of TiAl on itself. The slab was cut from the crystal at rev-vdW-DF2's lattice (a = 2.808, c = 4.064 Å), and is 8.4 Å thick, with its lowest 57% of atoms held and Al outermost. Its indices are those of the usual four-atom cell, whose a is √2 times that one. In rev-vdW-DF2 it had the lowest surface energy, by only 1 to 3%, of 8 endings of 5 low-index faces that aren't polar, each in its smallest cell, at chemical potentials midway between those of the film's equilibria with its two neighbouring solids. In rev-vdW-DF2's tests of this slab with Cl, CO and an adatom, a finer k-mesh than the energies' moved an energy of adsorption by up to 0.02 eV (1.3%), a wider cell (where the site was the same) by 0.02 eV (1.4%), and more held layers by 0.09 eV (6.0%), where the percentages are of those energies' mean size. The film is taken to be this form of the crystal, though it may grow in another, or be amorphous. The clean slab has no moment in rev-vdW-DF2, but r²SCAN+rVV10 has a magnetic state that is 5 meV an atom lower, which isn't used.", "method": "Plane-wave PAW DFT. rev-vdW-DF2 made the structures and vibrations, from starts that learned potentials proposed, and r²SCAN+rVV10, optB88-vdW and RPBE are single points on those structures. optB88-vdW is close kin to rev-vdW-DF2, so their agreement shows little, and RPBE has no dispersion, so it binds large fragments too weakly. A star marks what is adsorbed. Each fragment is alone in its cell on a clean face, where a film that grows is crowded and rough. Energies are electronic, with no zero-point energy unless they say so. The slab is Al48Ti36, with its lowest 48 atoms held, in a cell of 1.37 nm² by 25 Å, with a dipole correction. Its k-mesh is 2×2 shifted for structures and 3×3 for energies, which are extrapolated from a Gaussian smearing of 0.2 eV. Each energy had a search for lower electronic states. rev-vdW-DF2's also tested for a magnet, and the other methods have spin only where it found one. Free molecules and solids were relaxed in rev-vdW-DF2 too, in cells and meshes of their own, and each method has one cutoff for them and the slab. Atoms count as bonded within 1.22 times the sum of their covalent radii plus 0.1 Å, and hollows of different stacking aren't told apart. Wavenumbers are with the slab held still, so by the reduced mass the stretch of a bond to one of its atoms is too low, by up to about half where that atom is much the lighter.", "search": "The learned potential PET-MAD relaxed 112 starts, which were made by docking it at random sites. It then tried 64 changes to the lowest. Another learned potential relaxed 144 more starts. DFT relaxed 2 of the proposed structures.", "known_errors": ["Against 9 binding energies of H, O and small molecules on Ru, Rh and Ir, derived from measurements, the mean absolute error was 0.33 eV (29% of the mean size) in rev-vdW-DF2, 0.49 (43%) in r²SCAN+rVV10, 0.33 (29%) in optB88-vdW and 0.29 (25%) in RPBE. In rev-vdW-DF2, all of them were too strong. RPBE's error is mostly that of NH₃ and two alkanes, which it binds too weakly or not at all. In rev-vdW-DF2, 7 differences between them of over 0.2 eV (0.61 on average) were 25% off, and 100% had the right sign. So rev-vdW-DF2 missed our pass mark (0.2 eV and 25%, with differences under 50% off and 85% right in sign). Trends between faces are barely tested. No measured case had a halogen, a precursor or a large ligand, or was on Mo or a compound.", "A random 75 early fragments were searched again, about three times as hard and from another seed. In rev-vdW-DF2 that found a state over 0.1 eV lower (3% of a mean formation energy) in 6 of them, by at most 0.8 eV. The larger ones among them had had about 50 to 65 starts on PET-MAD, where later ones have 112."], "first_starts_that_became_something_else_on_PET-MAD": {"CHCCHC* + H*": 2, "cyclo[CH(C)CHCH]*": 2, "cyclo[CCH(CH)CH]*": 2, "CHCHCC* + H*": 1, "others": 1}, "formation_energy_eV": {"reaction": "4 CH4(g) → CHCHCHC* + 6.5 H2(g)", "rev-vdW-DF2": 3.75, "r²SCAN+rVV10": 4.31, "optB88-vdW": 3.74, "RPBE": 5.2, "range": "1.46 eV, 34% of their mean size (0.57 eV without RPBE)", "signs": "agree"}, "in_rev-vdW-DF2": {"bonded": "C to 2 Al and 2 Ti (×2); H to 1 Ti", "bonds_to_the_slab_Å": {"C1–Ti(s)": [2.05, 2.26], "C1–Al(s)": [2.09, 2.09], "C6–Al(s)": [2.19, 2.19], "C6–Ti(s)": [2.3, 2.32], "H7–Ti(s)": [2.13]}, "own_bonds_Å": {"C1–C2": 1.46, "C2–H3": 1.1, "C2–C4": 1.39, "C4–H5": 1.1, "C4–C6": 1.46, "C6–H7": 1.13}, "bader_charge_e": -3.23, "bader_charges_e": {"C1": -1.71, "C2": -0.13, "H3": 0.03, "C4": -0.08, "H5": 0.03, "C6": -1.34, "H7": -0.03}, "work_function_eV": {"clean": 4.29, "with_it": 4.08}, "d_band_centre_of_the_bonded_atoms_when_clean_eV": 1.13, "largest_move_of_a_slab_atom_Å": 0.11, "wavenumbers_cm-1": "99 182 279 325 350 410 440 560 697 735 757 839 1003 1073 1135 1233 1320 1405 2589 3002 3032", "poses_and_their_eV_above_it_on_the_structures_mesh": [["C to 2 Al and 2 Ti (×2); H to 1 Ti", 0.0], ["C to 2 Al and 2 Ti; C to 1 Ti; C to 1 Al; C to 2 Al and 1 Ti", 0.58]], "structure_Å": "C1 0.00 0.00 0.34; C2 0.00 0.61 1.66; H3 -0.01 -0.01 2.57; C4 0.00 2.00 1.76; H5 -0.01 2.48 2.75; C6 0.00 2.80 0.54; H7 0.00 3.89 0.84; Ti(s) -0.01 -1.33 -1.23; Ti(s) 0.00 1.48 -1.37; Al(s) 2.07 -0.02 0.05; Al(s) -2.07 -0.01 0.06; Ti(s) 0.01 4.23 -1.27; Al(s) 2.13 2.80 0.03; Al(s) -2.13 2.81 0.03"}, "run_times": ["a search for a fragment's poses with the learned potential PET-MAD (91 atoms): 733 s on 16 vCPUs (AMD EPYC).", "relaxations with a learned potential, and not DFT (91 atoms): 19 s on one shared H100.", "rev-vdW-DF2 relaxation of a slab, 3 runs (84 to 91 atoms): 24 to 82 s each on 16 vCPUs (AMD EPYC).", "rev-vdW-DF2 single point on a slab, with a search for lower electronic states, 3 runs (84 to 91 atoms): 22 to 843 s each on 16 vCPUs (AMD EPYC, Intel Xeon).", "r²SCAN+rVV10 single point on a slab, with a search for lower electronic states, 2 runs (84 to 91 atoms): 85 to 147 s each on 16 vCPUs (AMD EPYC).", "optB88-vdW single point on a slab, with a search for lower electronic states, 2 runs (84 to 91 atoms): 35 to 45 s each on 16 vCPUs (AMD EPYC).", "RPBE single point on a slab, with a search for lower electronic states, 2 runs (84 to 91 atoms): 26 to 93 s each on 16 vCPUs (AMD EPYC, Intel Xeon).", "rev-vdW-DF2 force constants of an adsorbate by finite differences in the DFT code, 2 runs (91 atoms): 302 to 304 s each on 16 vCPUs (AMD EPYC)."]}